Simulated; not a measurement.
{"formula": "ScTaS4", "space_group": "P2/m", "property": "Seebeck coefficient against doping and temperature", "of": {"carriers": "electrons"}, "method": {"name": "Boltzmann equation at a constant relaxation time, on HSE06's bands with spin–orbit coupling, as our own script fitted them to its levels and r²SCAN's", "program": "The DFT code and BoltzTraP2 26.3.1", "known_error": "In our tests on 16 doped crystals with gaps under 1 eV in r²SCAN, it missed 66 measured coefficients by 20 μV/K in the median, and nine in ten by under 70."}, "notes": ["BoltzTraP2 interpolated the bands from 490 k-points that symmetry leaves distinct, and misses further points near the edges by about 1 meV.", "Each mass is that of one parabolic band with as many electrons and the same conductivity or Seebeck coefficient. Those are of the electrons alone, and count the undoped crystal's own among them.", "While one sign of carrier conducts, the coefficient depends on how the relaxation time changes with energy, and not on its length. The second set of values has scattering in proportion to the density of states, which in doped crystals missed measurements by more, nearly always falling short, and sometimes had the wrong sign.", "The highest power factor is sought among the dopings of 10¹⁷ to 10²¹ per cm³ that give the coefficient the carriers' own sign, and leave the Fermi level within 0.5 eV of the gap.", "Doping only moves the Fermi level in the static crystal's bands, which is crude at 10²¹ per cm³. Phonon drag and polarons are left out, and whether the crystal can be so doped or so heated isn't calculated."], "caution": "Some of these results are doubtful; see the notes after them.", "structure": {"cell": {"a": 6.214, "b": 3.538, "c": 5.781, "beta": 90.02}, "sites": [["Sc", "1a", 0, 0, 0], ["Ta", "1e", 0.5, 0.5, 0], ["S", "2m", 0.3451, 0, 0.2476], ["S", "2n", 0.1837, 0.5, 0.755]], "relaxed_in": "r²SCAN+rVV10", "starting_structure": "a calculated one from the Alexandria database"}, "values": {"net_doping_per_cm3": [1e+18, 1e+19, 1e+20, 1e+21], "seebeck_coefficient_microvolt_per_K": {"300 K": [-522, -329, -169, -44], "600 K": [-624, -445, -255, -73], "900 K": [-189, -436, -290, -93]}, "seebeck_coefficient_with_scattering_by_density_of_states_microvolt_per_K": {"300 K": [-430, -238, -82, -69], "600 K": [-548, -368, -194, -94], "900 K": [-200, -405, -262, -107]}, "seebeck_coefficient_by_axis_microvolt_per_K": {"best conducting": {"300 K": [-527, -334, -174, -45], "600 K": [-641, -450, -259, -74], "900 K": [-431, -471, -293, -94]}, "second": {"300 K": [-474, -279, -105, 20], "600 K": [-423, -358, -167, 3], "900 K": [508, 5, -200, -37]}, "third": {"300 K": [-482, -289, -123, 21], "600 K": [-285, -372, -184, -3], "900 K": [498, 152, -210, -66]}}, "conductivity_over_relaxation_time_1e18_per_ohm_m_s": {"300 K": [0.066, 0.66, 6.3, 55], "600 K": [0.062, 0.6, 5.9, 52], "900 K": [0.25, 0.61, 5.5, 50]}, "conductivity_over_relaxation_time_by_axis_1e18_per_ohm_m_s": {"best conducting": {"300 K": [0.18, 1.8, 17, 160], "600 K": [0.17, 1.7, 17, 150], "900 K": [0.55, 1.7, 16, 150]}, "second": {"300 K": [0.016, 0.15, 1.1, 2.0], "600 K": [0.0091, 0.081, 0.67, 1.9], "900 K": [0.13, 0.08, 0.45, 1.7]}, "third": {"300 K": [0.0046, 0.045, 0.35, 0.86], "600 K": [0.0033, 0.026, 0.23, 0.78], "900 K": [0.064, 0.04, 0.16, 0.75]}}, "undoped_seebeck_coefficient_microvolt_per_K": {"600 K": -138, "900 K": -90}, "undoped_seebeck_coefficient_with_scattering_by_density_of_states_microvolt_per_K": {"600 K": -138, "900 K": -113}, "undoped_seebeck_coefficient_by_axis_microvolt_per_K": {"best conducting": {"600 K": -541, "900 K": -381}, "second": {"600 K": 677, "900 K": 522}, "third": {"600 K": 586, "900 K": 529}}, "undoped_conductivity_over_relaxation_time_1e18_per_ohm_m_s": {"600 K": 0.013, "900 K": 0.24}, "undoped_conductivity_over_relaxation_time_by_axis_1e18_per_ohm_m_s": {"best conducting": {"600 K": 0.025, "900 K": 0.48}, "second": {"600 K": 0.0093, "900 K": 0.15}, "third": {"600 K": 0.0035, "900 K": 0.074}}, "undoped_carriers_of_each_sign_per_cm3": {"600 K": 1.2e+17, "900 K": 2.4e+18}, "fermi_level_above_the_conduction_band_bottom_eV": {"300 K": [-0.08, -0.02, 0.06, 0.21], "600 K": [-0.24, -0.12, 0.01, 0.21], "900 K": [-0.33, -0.24, -0.05, 0.21]}, "conductivity_mass_in_electron_masses": {"300 K": [0.42, 0.43, 0.45, 0.52], "600 K": [0.47, 0.47, 0.48, 0.54], "900 K": [0.5, 0.5, 0.51, 0.57]}, "seebeck_mass_in_electron_masses": {"300 K": [1.2, 1.3, 1.6, 1.5], "600 K": [1.6, 1.6, 1.6, 1.3], "900 K": [1.5, 1.5, 1.5, 1.1]}, "highest_power_factor_over_relaxation_time_1e10_W_per_m_K2_s": {"300 K": 25, "600 K": 50, "900 K": 64}, "doping_at_that_power_factor_per_cm3": {"300 K": 4e+20, "600 K": 3e+20, "900 K": 4e+20}, "seebeck_coefficient_at_that_power_factor_microvolt_per_K": {"300 K": -107, "600 K": -160, "900 K": -177}, "gap_of_these_bands_eV": 0.7}, "ground_state": {"method": "r²SCAN+rVV10", "program": "dft", "energy_above_hull_meV_per_atom": 18, "magnetic_order": "none"}, "notes_on_the_results": {"notes": ["The bands are r²SCAN's, corrected by a fit to HSE06's own levels at 68 k-points. Near the edges the fit misses a point that is left out of it by about 2 meV, on average.", "The bands have a gap of 0.70 eV, against a gap of 0.30 eV in r²SCAN with spin–orbit coupling.", "Within 0.3 eV of their bottom, the conduction bands have minima at the zone-boundary point k = (0, 0, 0.5) (one valley) and at Γ (one valley, 0.11 eV higher). Here k is in the reciprocal axes of the conventional cell. Valleys with a barrier of under 15 meV between them count as one.", "The undoped crystal's own electrons and holes change the coefficient by 10 μV/K or more up to 10¹⁸ per cm³ at 600 K and up to 10¹⁹ at 900 K, and the second set's often at heavier doping and lower temperature too. Those values hang on the gap, and on giving electrons and holes the same relaxation time.", "The undoped values hang on the gap, and the coefficient above all on the assumption that electrons and holes have the same relaxation time. At 300 K the gap is too wide for the sums to give them.", "The values without an axis are for grains of all orientations side by side. In so low a symmetry the axes are the conductivity's principal ones, which are found anew at each doping and temperature. It can conduct under 5% as well along the second and along the third as it does at best, so the coefficient there is of little use, and a few carriers of the other sign can set it.", "The remaining notes are on the crystal's structure and ground state.", "In r²SCAN+rVV10, a gap as narrow as this crystal's is often half the real one, or less."]}, "run_times": {"this_property": ["r²SCAN single point, 2 runs (6 atoms): 7 s (72 k-points) and 12 s (288 k-points) on 4 vCPUs (AMD EPYC).", "r²SCAN single point with band energies (6 atoms, 168 k-points, bands at 288 k-points): 7 s on 16 vCPUs (AMD EPYC).", "r²SCAN single point with band energies, 2 runs (6 atoms, 168 k-points): 11 s (bands at 10 k-points) and 12 s (bands at 51 k-points) on 4 vCPUs (AMD EPYC).", "r²SCAN+SOC single point with band energies, 5 runs (6 atoms, 144 k-points): from 6 s (bands at 11 k-points) to 23 s (bands at 183 k-points) on 16 vCPUs, summing to 73 s.", "Gaussian-process model of a hybrid's correction to the bands, 3 runs: 1 to 2 s each on 4 vCPUs (Intel Xeon), summing to 4 s.", "HSE06+SOC single point with band energies, 2 runs (6 atoms, 54 k-points, light settings): 33 s (bands at 20 k-points) and 78 s (bands at 28 k-points) on 16 vCPUs.", "BoltzTraP2, band interpolation and Boltzmann transport (6 atoms, 5 bands, 490 irreducible k-points): 5 s on 4 vCPUs (Intel Xeon).", "BoltzTraP2, band interpolation and search for valleys (6 atoms, 5 bands, 490 irreducible k-points): 5 s on 4 vCPUs (Intel Xeon).", "Together these used 55 vCPU-minutes."]}}